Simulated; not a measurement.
{"formula": "YMnFeP2", "space_group": "I-4m2", "property": "electric field gradients and quadrupole couplings", "method": {"name": "r²SCAN", "program": "dft", "known_error": "In our tests on 74 crystals, none a known magnet or with a U, 83 quadrupole couplings lay typically 10% from the measured ones, but small ones can be far off, and in four salts with nearly degenerate d orbitals Fe's Mössbauer splittings were mostly 1.6 to 3 times too large."}, "notes": ["The gradients are for atoms at rest. Vzz is the tensor's principal value of largest size. A coupling is the size of eQVzz/h, for the isotope's tabulated quadrupole moment Q (Stone, IAEA, INDC(NDS)-0833, 2021).", "The gradients are those of the magnetic state, whose order, uneven filling of the orbitals or slight distortion can give a site a gradient or an asymmetry that the structure's symmetry forbids. Where it makes a site's atoms differ, the largest is given. An NQR line leaves out the hyperfine field of that order, which would split it.", "The remaining notes are on the crystal's structure and ground state.", "r²SCAN puts the magnetic metals Cr, Fe and Co too low in energy beside many of their compounds, so one that has been made can seem unstable, most of all where that element is among its competing phases.", "r²SCAN can give a metal moments that are too large, or that the real one lacks, and can choose the wrong order."], "caution": "Some of these results are doubtful; see the notes after them.", "structure": {"cell": {"a": 3.857, "c": 9.993}, "sites": [["Y", "2a", 0, 0, 0], ["Mn", "2c", 0, 0.5, 0.25], ["Fe", "2d", 0, 0.5, 0.75], ["P", "4e", 0, 0, 0.3739]], "relaxed_in": "r²SCAN", "starting_structure": "a calculated one from the Alexandria database"}, "values": {"sites": {"Y": {"Vzz_1e21_V_per_m2": -3.26, "asymmetry": 0.32}, "Mn": {"Vzz_1e21_V_per_m2": -1.27, "asymmetry": 0.75, "Vzz_axis": "at right angles to c", "isotope": "55Mn", "quadrupole_coupling_size_MHz": 10.1, "highest_NQR_line_MHz": 2.8}, "Fe": {"Vzz_1e21_V_per_m2": 1.63, "asymmetry": 0.99}, "P": {"Vzz_1e21_V_per_m2": 5.56, "asymmetry": 0.41}}}, "ground_state": {"method": "r²SCAN", "program": "dft", "energy_above_hull_meV_per_atom": 176, "magnetic_order": "antiferromagnetic"}, "notes_on_the_results": {"notes": ["By Löwdin's projections, Mn's d orbitals hold 5.94 electrons, and dxy + dx²−y² − (dxz + dyz)/2 − dz² is +0.01, with z along the axis of Vzz. These counts move charge from anions to cations, so they compare only between sites with like neighbours, and to about 0.03 electron. A positive imbalance makes Vzz more positive, but uneven p orbitals, which aren't counted, often outweigh it.", "At Y, Fe and P, a coarser mesh of k-points may change the gradient by up to a quarter, or by 0.04 × 10²¹ V/m² where it is small.", "Where the asymmetry is near 1, Vzz's sign and axis say little.", "The remaining notes are on the crystal's structure and ground state.", "In its magnetic order, a distortion strains the crystal by up to 1.2%, which is averaged out in the structure that is given."]}, "run_times": {"this_property": ["r²SCAN single point with electric field gradients, 2 runs (10 atoms, spin-polarised): 1.8 min (1,400 k-points) and 2.2 min (2,640 k-points) on 16 vCPUs (AMD EPYC).", "r²SCAN single point (10 atoms, 600 k-points, spin-polarised): 43 s on 16 vCPUs (AMD EPYC).", "Together these used 76 vCPU-minutes."]}}